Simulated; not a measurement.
{"material": "amorphous Zr₂Al₂O₇", "defect": "P in place of Al", "method": "These results are calculated by density functional theory, in the hybrid HSE06 unless a key names another functional. The film is modelled by 6 periodic cells, with no surface, which were chosen from 8 for a low energy and a wide gap. First the learned potential PET-MAD-S 1.6 quenched them from the melt at about 60 K/ps, with springs to keep hot anions from pairing. r²SCAN then aged each by keeping whichever of over 100 local disturbances lowered it, and r²SCAN+rVV10 relaxed it to zero stress. Plain r²SCAN then relaxed its atoms once more. Each site is a random Al atom of a cell. The film only relaxes about the defect, and isn't melted or annealed with it, so an impurity that was there during growth may be bonded otherwise. Our plane-wave PAW DFT code relaxed each charge at fixed volume and spin, first in r²SCAN (500 eV) from distorted starts and from the neighbouring charges' structures, and then in HSE06 (450 eV) from the best of those, at Γ. Spin–orbit coupling and zero-point motion are left out. Charged cells have Kumagai and Oba's correction, and vertical levels that of Gake et al., both in our own code, with the film's dielectric constants from perturbation theory in r²SCAN, at Γ in one to three of its cells.", "known_error": "In our tests, mostly on vacancies, H and main-group guests in oxides and nitrides, a site's thermodynamic level in HSE06 moved by 0.05 eV in VASP at the same structures (root mean square), by 0.2 in a cell four times as large, and by 0.2 with 60% more starts, which moved a mean of six sites by 0.1. Most hardly moved, and a few by 1 eV or more. Those starts moved HSE06's vertical levels by 0.4 eV, and formation energies in both HSE06 and r²SCAN by 0.2, apart from two sites in Si₃N₄. Where we compared them, HSE06's gaps of such cells lay from about 1.5 eV under measured ones (SiO₂ and AlN) to about 1 over (Nb₂O₅), so whether a level near an edge is in a real film's gap isn't settled.", "check_against_measurements": "In HSE06, eleven vertical levels in amorphous oxides were 0.9 eV from measured absorption, photoemission and detrapping energies (root mean square), which misses our bar of 0.6, though an absorption also has the attraction that these leave out. The error in a change was 1.2 eV, against 2.1 for predicting none. HSE06's thermodynamic levels in two silicate glasses failed against redox potentials in melts: under 80% of pairs were in order, and changes were worse than predicting none. A melt compensates each charge and these cells don't, and the errors follow the defect's charge, by about 1 eV for each unit.", "definitions": "A level is the Fermi level at which two relaxed charges are equal in energy, whatever barrier lies between them. A vertical level keeps the atoms of its first charge, and has no attraction between electron and hole. Each method's edges are its own highest filled and lowest empty levels of the same cell with nothing added. They can be tail states, and they and the film's own traps can lie on the miscoordinated atoms that a fast quench leaves. U is the level at which a charge gains an electron less that at which it loses one. It is given only at sites where every carrier is on or beside the defect, and the spin on the P changes in both steps with no bond between anions made or broken, so its mean needn't be the difference of the mean levels. A carrier counts as spread if under about half of it lies in a sphere of 15 atoms' volume. So small a cell can't hold a shallow, hydrogen-like state. A state with no unpaired electron is spin-restricted. Each method has its own state of each charge, which is the lowest that it found, except that one with a spread carrier has to be 0.7 eV lower to count, and one with a carrier trapped elsewhere 0.5 eV. Charges that weren't tried can be lower, as the film itself can trap further carriers. A bond is any contact within 0.45 Å of the covalent radii's sum that no third atom bridges at over 80°. Formation energies have the Fermi level at the method's own valence edge, and exchange atoms with black P and fcc Al. They leave out what the glass itself gained, where undoing the defect shows a gain. If the P held all the change, its formal valence would be the charge plus 3. An atom's spin or share is that in its Voronoi cell.", "charges_tried": ["+2", "+1", "0", "−1"], "site": "3 of 6", "place_angstrom": [-0.12, 9.54, 8.45], "bonds_of_the_Al_that_was_there_in_r2scan": "O at 1.70, O at 1.76, O at 1.77, O at 1.83 Å", "the_host_cells_atoms_by_number_of_bonds_in_r2scan": {"Al": {"4": 6, "5": 11, "6": 3}, "O": {"2": 1, "3": 41, "4": 27, "5": 1}, "Zr": {"6": 5, "7": 9, "8": 6}}, "structure_before_relaxing_made_from_the_r2scan_host": {"lattice_angstrom": [[10.714, -0.112, -0.117], [-0.111, 10.955, 0.181], [-0.117, 0.184, 10.579]], "positions_angstrom": {"Al1": [8.22, 5.97, 4.53], "Al2": [1.67, 11.92, 8.99], "Al3": [3.03, 5.37, 9.95], "Al4": [2.36, 6.04, 5.57], "Al5": [3.88, 1.42, 3.73], "Al6": [2.24, 8.37, 7.06], "Al7": [3.09, 9.42, 4.25], "Al8": [5.32, 5.04, 1.35], "Al9": [0.44, 10.5, 5.94], "Al10": [8.19, 6.18, 1.5], "Al11": [6.21, 10.92, 4.42], "Al12": [10.07, 7.25, 6.2], "Al13": [9.05, 4.87, 7.51], "Al14": [2.43, 8.72, 9.98], "Al15": [0.48, 9.7, 2.77], "Al16": [6.4, 0.67, 9.99], "Al17": [9.58, 0.92, 4.0], "Al18": [8.04, 8.99, 10.18], "Al19": [10.27, 1.46, 7.39], "O20": [3.46, 7.43, 6.14], "O21": [1.35, 4.75, 6.34], "O22": [5.18, 2.95, 7.46], "O23": [4.55, 4.38, 10.53], "O24": [7.58, 3.0, 1.59], "O25": [10.49, 10.19, 4.18], "O26": [0.03, 1.33, 9.42], "O27": [7.52, 8.66, 8.51], "O28": [3.18, 10.85, 3.2], "O29": [9.52, 5.05, 0.88], "O30": [9.71, 9.64, 9.77], "O31": [1.08, 7.31, 6.11], "O32": [3.54, 7.08, 9.63], "O33": [7.69, 10.77, 10.78], "O34": [8.66, 0.64, 7.5], "O35": [5.28, 4.23, 2.88], "O36": [8.04, 10.95, 4.48], "O37": [4.25, 8.09, 3.63], "O38": [9.62, 4.55, 9.16], "O39": [3.62, 9.01, 1.01], "O40": [9.45, 2.41, 0.06], "O41": [1.24, 5.3, 9.75], "O42": [9.86, 9.13, 6.68], "O43": [9.32, 5.28, 5.77], "O44": [4.66, 10.03, 5.07], "O45": [3.22, 2.28, 2.34], "O46": [9.79, 1.19, 2.27], "O47": [10.56, 1.17, 5.52], "O48": [6.85, 3.41, 5.56], "O49": [5.54, 9.14, 7.09], "O50": [0.85, 3.25, 1.36], "O51": [8.86, 7.26, 0.18], "O52": [2.43, 5.87, 3.78], "O53": [8.99, 2.66, 4.07], "O54": [9.31, 3.02, 7.04], "O55": [4.94, 0.8, 0.14], "O56": [1.74, 8.62, 3.27], "O57": [7.41, 7.53, 2.46], "O58": [2.77, 5.2, 1.28], "O59": [2.07, 10.51, 10.01], "O60": [8.18, 5.06, 3.06], "O61": [6.55, 6.13, 5.12], "O62": [6.73, 2.38, 9.48], "O63": [6.9, 5.35, 0.56], "O64": [1.14, 8.31, 8.6], "O65": [1.11, 2.54, 7.71], "O66": [3.78, 1.5, 5.49], "O67": [9.22, 7.45, 4.58], "O68": [6.28, -2.27, 10.36], "O69": [6.42, 0.61, 5.99], "O70": [7.17, 8.8, 5.33], "O71": [0.19, 4.42, 3.54], "O72": [3.35, 1.3, 7.99], "O73": [9.58, 9.36, 1.94], "O74": [1.88, 2.93, 4.71], "O75": [3.47, 9.21, 8.28], "O76": [1.38, 7.54, 0.54], "O77": [9.65, 6.64, 7.86], "O78": [4.77, 6.65, 1.66], "O79": [1.06, -0.05, 1.41], "O80": [2.39, 2.13, 10.19], "O81": [5.61, 6.62, 7.51], "O82": [6.43, 9.87, 2.97], "O83": [0.66, 10.96, 7.73], "O84": [7.36, 4.45, 8.02], "O85": [3.86, 4.81, 5.86], "O86": [3.2, 4.16, 8.53], "O87": [5.94, 11.2, 8.5], "O88": [2.13, 9.81, 5.86], "O89": [5.67, 1.46, 3.52], "Zr90": [3.04, 0.32, 0.98], "Zr91": [10.71, 3.5, 5.26], "Zr92": [9.77, 0.45, 11.0], "Zr93": [5.72, 4.83, 6.61], "Zr94": [4.5, 0.0, 6.83], "Zr95": [7.2, 2.18, 7.24], "Zr96": [2.76, 7.1, 2.16], "Zr97": [7.54, 9.91, 7.02], "Zr98": [5.23, 8.06, 8.8], "Zr99": [9.63, 3.32, 2.13], "Zr100": [2.14, 3.94, 2.8], "Zr101": [8.36, 9.04, 3.54], "Zr102": [10.45, 6.58, 9.86], "Zr103": [5.53, 8.5, 1.83], "Zr104": [5.37, 7.84, 5.46], "Zr105": [7.83, 4.01, 10.19], "Zr106": [4.36, 2.7, 9.4], "Zr107": [0.49, 3.38, 9.95], "Zr108": [6.79, 3.18, 3.46], "Zr109": [2.87, 3.12, 6.61], "P110": [-0.12, 9.54, 8.45]}}, "gap_in_hse06_ev": 5.06, "gap_in_r2scan_ev": 3.94, "levels": [{"charges": "+2/+1", "above_valence_edge_in_hse06_ev": 4.51, "below_conduction_edge_in_hse06_ev": 0.55, "above_valence_edge_in_r2scan_ev": 3.57}, {"charges": "+1/0", "above_valence_edge_in_hse06_ev": 2.77, "below_conduction_edge_in_hse06_ev": 2.29, "above_valence_edge_in_r2scan_ev": 2.04}, {"charges": "0/−1", "above_valence_edge_in_hse06_ev": 4.22, "below_conduction_edge_in_hse06_ev": 0.84, "above_valence_edge_in_r2scan_ev": 3.43}, {"charges": "+2/0", "above_valence_edge_in_hse06_ev": 3.64, "below_conduction_edge_in_hse06_ev": 1.42, "above_valence_edge_in_r2scan_ev": 2.81}], "vertical_levels": [{"from_charge": "+1", "to_charge": "+2", "above_valence_edge_in_hse06_ev": 1.49, "below_conduction_edge_in_hse06_ev": 3.57}, {"from_charge": "+1", "to_charge": "0", "above_valence_edge_in_hse06_ev": 4.98, "below_conduction_edge_in_hse06_ev": 0.09}, {"from_charge": "0", "to_charge": "+1", "above_valence_edge_in_hse06_ev": 0.64, "below_conduction_edge_in_hse06_ev": 4.42}, {"from_charge": "−1", "to_charge": "0", "above_valence_edge_in_hse06_ev": 1.98, "below_conduction_edge_in_hse06_ev": 3.09}], "u_by_charge_in_hse06_ev": {"+1": -1.74, "0": 1.45}, "states_in_hse06": [{"charge": "+2", "unpaired_electrons": 0, "lowest_of_the_charges_tried_at_fermi_levels": "below 3.64 eV", "formation_energy_in_r2scan_ev": -0.37, "correction_included_in_hse06_ev": 0.51, "bonds_of_the_added_P": "O at 1.49, O at 1.54, O at 1.57, O at 1.58 Å", "unpaired_electrons_tried_in_either_method": [0], "starts": {"HSE06": 1, "r²SCAN": 8}, "largest_force_ev_per_angstrom": 0.021, "relaxed_positions_of_atoms_that_moved_over_0.15_angstrom": {"Al12": [10.1, 7.04, 6.2], "O30": [9.79, 9.5, 9.39], "O33": [7.79, 10.73, 10.65], "O64": [1.03, 8.45, 8.48], "O83": [0.61, 10.8, 7.79], "P110": [-0.09, 9.48, 8.28]}}, {"charge": "+1", "unpaired_electrons": 1, "carriers": "on or beside the defect", "formation_energy_in_r2scan_ev": 3.2, "correction_included_in_hse06_ev": 0.13, "bonds_of_the_added_P": "O at 1.58, O at 1.60, O at 1.64, O at 1.83 Å", "atoms_with_most_spin": [{"atom": "P110", "spin": 0.45}, {"atom": "O42", "spin": 0.2, "from_the_added_atom_angstrom": 1.8, "bonds": "P at 1.83, Al at 1.87, Al at 1.94, Zr at 2.76 Å"}, {"atom": "O30", "spin": 0.16, "from_the_added_atom_angstrom": 1.6, "bonds": "P at 1.58, Al at 2.09, Zr at 2.34 Å"}], "unpaired_electrons_tried_in_either_method": [1], "starts": {"HSE06": 1, "r²SCAN": 11}, "largest_force_ev_per_angstrom": 0.043, "relaxed_positions_of_atoms_that_moved_over_0.15_angstrom": {"O30": [9.92, 9.67, 9.76], "O42": [10.03, 9.05, 6.53], "O64": [0.95, 8.48, 8.55], "O83": [0.49, 10.8, 7.84], "P110": [-0.3, 9.47, 8.4]}}, {"charge": "0", "unpaired_electrons": 0, "carriers": "on or beside the defect", "lowest_of_the_charges_tried_at_fermi_levels": "above 3.64 eV and below 4.22 eV", "formation_energy_in_r2scan_ev": 5.24, "bonds_of_the_added_P": "O at 1.56, O at 1.65, O at 1.68, Zr at 2.94 Å", "unpaired_electrons_tried_in_either_method": [0, 2], "starts": {"HSE06": 1, "r²SCAN": 22}, "largest_force_ev_per_angstrom": 0.026, "relaxed_positions_of_atoms_that_moved_over_0.15_angstrom": {"O25": [10.8, 10.53, 4.05], "O30": [9.99, 9.71, 9.94], "O42": [9.76, 9.17, 6.02], "O64": [0.91, 8.5, 8.63], "O67": [9.21, 7.3, 4.46], "O83": [0.5, 10.78, 7.85], "O87": [5.76, 11.39, 8.55], "Zr97": [7.81, 9.8, 7.0], "P110": [-0.37, 9.54, 8.57]}}, {"charge": "−1", "unpaired_electrons": 1, "carriers": "on or beside the defect", "lowest_of_the_charges_tried_at_fermi_levels": "above 4.22 eV", "formation_energy_in_r2scan_ev": 8.68, "correction_included_in_hse06_ev": 0.06, "bonds_of_the_added_P": "O at 1.56, O at 1.64, Zr at 2.56 Å", "atoms_with_most_spin": [{"atom": "P110", "spin": 0.48}, {"atom": "Zr102", "spin": 0.18, "from_the_added_atom_angstrom": 2.6, "bonds": "O at 2.06, O at 2.16, O at 2.18, O at 2.19, O at 2.32, O at 2.33, P at 2.56 Å"}, {"atom": "O30", "spin": 0.1, "from_the_added_atom_angstrom": 1.6, "bonds": "P at 1.56, Al at 2.11, Zr at 2.18 Å"}], "other_minima": [{"uncorrected_energy_over_this_in_hse06_ev": 0.16, "unpaired_electrons": 1}], "unpaired_electrons_tried_in_either_method": [1], "starts": {"HSE06": 2, "r²SCAN": 18}, "largest_force_ev_per_angstrom": 0.012, "relaxed_positions_of_atoms_that_moved_over_0.15_angstrom": {"O25": [10.6, 10.31, 4.14], "O27": [7.62, 8.77, 8.56], "O30": [9.94, 9.73, 9.95], "O42": [9.68, 9.2, 6.29], "O43": [9.23, 5.03, 5.67], "O59": [2.23, 10.52, 10.06], "O64": [1.27, 8.55, 8.66], "O75": [3.57, 9.26, 8.18], "O77": [9.59, 6.51, 7.69], "O87": [5.81, 11.33, 8.54], "Zr97": [7.72, 9.87, 6.95], "Zr102": [10.35, 6.43, 9.89], "P110": [-0.32, 8.87, 8.93]}}]}